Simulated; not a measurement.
{"formula": "CoRh2Pt5", "space_group": "Fmmm", "property": "magnetocrystalline anisotropy and orbital moments", "method": {"name": "r²SCAN with spin–orbit coupling, in the projected form, by second variation, summed by tetrahedra", "program": "dft", "known_error": "On 20 ferromagnetic metals in our tests, given their measured structures and orders, it had the measured easy direction for 16 and the anisotropy constant within a factor of two for 10, but another order can reverse its sign. r²SCAN has no unique form for spins that can tilt. On 60 random magnets with small cells, in the DFT code but with smearing, older PAW data and coarser k-meshes, the spin–orbit part in its multicollinear form, which we trust less, differed from the projected form's by a median of 21%, and had the other sign for 6. In the projected form, second variation came within 10% of self-consistent runs for 56 of the 58 of those that had both."}, "notes": ["The anisotropy field is 2K/M, the magnetic hardness is √(K/μ₀M²), and the bound on the energy product is for a coercivity as large as that field.", "With so heavy an element, second variation can be a third off a self-consistent result.", "The anisotropy is for 0 K, and includes the dipolar energy. We haven't tested the orbital moments against measurements.", "An element's sites are numbered as they come in the structure.", "The remaining notes are on the crystal's structure and ground state.", "r²SCAN puts the magnetic metals Cr, Fe and Co too low in energy beside many of their compounds, so one that has been made can seem unstable, most of all where that element is among its competing phases.", "The magnetic orders were compared without spin–orbit coupling, which is strong on Rh, and can change which is lowest.", "r²SCAN can give a metal moments that are too large, or that the real one lacks, and can choose the wrong order."], "values": {"anisotropy_constant_MJ_per_m3": 3.15, "anisotropy_energy_meV_per_magnetic_atom": 2.3, "easy_axis": "b", "hard_axis": "a", "direction_is_clear_of_the_k_point_error": true, "anisotropy_field_T": 13, "magnetic_hardness_parameter": 3.15, "bound_on_the_energy_product_kJ_per_m3": 79, "spin_magnetisation_T": 0.63, "orbital_moments_μB": {"spins along b": {"Co": 0.065, "Rh": 0.064, "Pt1": 0.09, "Pt2": 0.087}, "spins along c": {"Co": 0.077, "Rh": 0.043, "Pt1": 0.082, "Pt2": 0.089}}}, "structure": {"cell": {"a": 5.466, "b": 7.799, "c": 10.958}, "sites": [["Co", "4a", 0, 0, 0], ["Rh", "8i", 0, 0, 0.2504], ["Pt", "4b", 0, 0, 0.5], ["Pt", "16j", 0.25, 0.25, 0.125]], "relaxed_in": "r²SCAN", "starting_structure": "a calculated one from the Alexandria database"}, "ground_state": {"method": "r²SCAN", "program": "dft", "energy_above_hull_meV_per_atom": 23, "magnetic_order": "ferromagnetic"}, "notes_on_the_results": {"notes": ["Spin–orbit coupling is added to the collinear state by second variation. In r²SCAN the spin moments within atomic spheres are Co 2.31, Rh 1.06, Pt1 0.35, Pt2 0.45 μB. The magnetic atoms are taken to be those of Co.", "The easiest direction is b. Spins along c cost 2.29 meV per magnetic atom more, and along a, the hardest, 3.77. The barrier between the first two is K = 3.15 MJ/m³, to within about 0.26 from the k-points and how they are summed.", "In meV per magnetic atom, the energy along c less that along b is made of +1.99 from spin–orbit coupling in second variation with smearing, +0.32 from removing the smearing and −0.01 from the dipolar fields between the atoms (without a sample's shape). Half the change in each element's spin–orbit energy is Co −0.50, Rh +0.30, Pt +2.16. That splits what two elements cause together equally between them, and would add up to the first part if second order were exact.", "Orbital moments are means over a site's atoms, projected on orthogonalised (Löwdin) atomic orbitals, in second variation, and positive where parallel to the atom's spin.", "The dipolar part is summed over the spin density of the run without spin–orbit coupling. It leaves out each atom's field on itself, taking an atom to be all the points that lie nearest to it.", "In its projected form, r²SCAN sees the spin density only along the direction that is being tested, so a tilt of the spins away from that direction has no exchange field.", "The finest k-mesh has 13,824 points. The directions' energies are summed on it by tetrahedra, which have no smearing but converge more slowly with the k-mesh. The density, the spin and orbital moments and the elements' shares have a Gaussian smearing of 0.1 eV. The PAW data and the cutoff, of 627 eV, are the defaults of the DFT code."]}, "run_times": {"this_property": ["r²SCAN single point (8 atoms, 8×8×8 k-mesh, spin-polarised): 2.4 min on 4 vCPUs (Intel Xeon).", "NumPy and SciPy, dipolar sum over the spin density: 10 s on 4 vCPUs (Intel Xeon).", "r²SCAN single point with force-theorem magnetic anisotropy, continued from the converged state, 2 runs (8 atoms, 8×8×8 k-mesh, spin-polarised): 13 min (16×16×16 k-mesh for the non-self-consistent bands) and 30 min (24×24×24 k-mesh for the non-self-consistent bands) on 4 vCPUs (Intel Xeon).", "Together these used 3.0 vCPU-hours."]}}